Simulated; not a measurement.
{"material": "Rh(111) on NaCl(001) (rock salt structure)", "family": "metal films on oxides and halides", "design": {"metal": "Rh(111)", "substrate": "NaCl(001)"}, "interface": "Rh(111) on NaCl(001) (rock salt structure)", "metal_structure": "fcc", "model": "A clean film on a clean face, at 0 K. It is strained to a common cell with at least six of its atoms to a layer, and never to a smaller one or a multiple of that, even where the two lattices match, so it usually meets the face at many different sites. The work of adhesion is the work to part them, or twice the metal's surface energy if that is less. The contact angle follows from it by the Young–Dupré equation.", "method": "r²SCAN+rVV10 with PAW at 450 eV, in the DFT code. The learned potential PET-MAD searched for the face's reconstruction and the film's placing, and DFT relaxed the lowest that it found, with the ceramic's lower half held and the film's outer layers rigid. There is no dipole correction. Each material's crystal and surface energy, and an insulator's band edges, were calculated once beforehand, and aren't among this design's timed runs.", "check_against_measurements": {"summary": "The work of adhesion was compared with published wetting, mostly read at second hand (Harding 1970, Ogino 1973, Li 1992, Gladkikh 2015, and others). Nearly all is of liquid drops, whose works were divided by 0.78, the median ratio of the liquids' measured tensions to the calculated surface energies. On 46 pairs, changes were 0.73 J/m² off, against 0.84 for predicting none, but changes of substrate alone were no better than predicting none, and Fe, Co and Ni on silica came out about 1 J/m² too low. So the least change is supported only for a change of metal. A single contact angle, fitted to all pairs, does better, at 0.60. Pairs that reacted in the laboratory were left out, though some are allowed here, such as Ti on MgO. The angle was not scored, and the height and the barrier are unchecked. Three pairs that were found later, on Y₂O₃ and BaTiO₃, were missed by 0.4 to 0.6 J/m², and leave those figures nearly as they are. Only 16 of the listed crystals were compared, so the rest are unchecked, as are films of Sb, Bi and compounds.", "properties": {"work of adhesion": {"bar": "missed, with an error in a change of 0.73 J/m² where at most 0.45 was allowed, and 73% of signs right where 80% were needed", "least_change_taken_as_resolved": "0.8 J/m²"}}, "failed": {"a work of adhesion's change between two substrates": "an error in a change of 0.68 J/m², against a bar of 0.45 and 0.60 for predicting no change"}}, "work_of_adhesion_J_per_m2": 0.54, "work_to_part_J_per_m2": 0.54, "work_to_part_before_sides_relax_J_per_m2": 0.57, "work_to_part_by_PET_MAD_J_per_m2": 0.25, "given_back_as_sides_relax_J_per_m2": {"film": 0.03, "ceramic": 0.01}, "contact_angle_degrees": 143, "metal_surface_energy_J_per_m2": 2.67, "ceramic_surface_energy_mean_of_both_faces_J_per_m2": 0.27, "first_layer_above_highest_ceramic_atom_angstrom": 2.76, "first_layer_to_nearest_ceramic_atom": {"Rh–Na": {"least_angstrom": 2.98, "mean_angstrom": 3.3, "film_atoms": 15, "film_atoms_near_the_least": 9, "near_means_within_angstrom": 0.35}, "Rh–Cl": {"least_angstrom": 2.72, "mean_angstrom": 3.31, "film_atoms": 15, "film_atoms_near_the_least": 4, "near_means_within_angstrom": 0.35}}, "in_the_top_angstrom_of_a_cell_of_the_bare_face": "1 Cl and 1 Na", "area_angstrom2": 93.0, "film_principal_strains": [0.0182, -0.0203], "angle_as_laid_between_film_shortest_in_plane_bond_and_face_shortest_repeat_degrees": 0.0, "k_mesh": [4, 2, 1], "electron_barrier_with_HSE06_edges_eV": 2.96, "ceramic_HSE06_gap_on_its_mesh_eV": 6.65, "barrier_range_over_the_middle_atoms_eV": 0.21, "barrier_definition": "The bulk's HSE06 conduction edge, lined up on the electrostatic potential at the slab's middle atoms, less the slab's r²SCAN+rVV10 Fermi level. The range is the span of those atoms' line-ups. That span is between single sites of a thin, relaxed slab, and isn't the mean's error. In 173 test designs the innermost atoms alone moved the mean by at most about 0.25 eV.", "bulk_HSE06_and_r2SCAN_edges_seconds_on_16_CPUs": 3, "structure_relaxed_by_PET_MAD": {"cell_angstrom": [[-7.873, 0.0, 0.0], [-3.937, -11.81, 0.0], [0.0, 0.0, 26.063]], "elements": ["Na", "Na", "Na", "Na", "Na", "Na", "Cl", "Cl", "Cl", "Cl", "Cl", "Cl", "Na", "Na", "Na", "Na", "Na", "Na", "Cl", "Cl", "Cl", "Cl", "Cl", "Cl", "Na", "Na", "Na", "Na", "Na", "Na", "Cl", "Cl", "Cl", "Cl", "Cl", "Cl", "Rh", "Rh", "Rh", "Rh", "Rh", "Rh", "Rh", "Rh", "Rh", "Rh", "Rh", "Rh", "Rh", "Rh", "Rh", "Rh", "Rh", "Rh", "Rh", "Rh", "Rh", "Rh", "Rh", "Rh", "Rh", "Rh", "Rh", "Rh", "Rh", "Rh", "Rh", "Rh", "Rh", "Rh", "Rh", "Rh", "Rh", "Rh", "Rh", "Rh", "Rh", "Rh", "Rh", "Rh", "Rh", "Rh", "Rh", "Rh", "Rh", "Rh", "Rh", "Rh", "Rh", "Rh", "Rh", "Rh", "Rh", "Rh", "Rh", "Rh"], "positions_angstrom": [[-5.903, -5.904, 5.595], [-5.903, -1.968, 5.595], [-9.84, -5.904, 5.595], [-1.966, -1.968, 5.595], [-5.903, -9.841, 5.595], [-9.84, -9.841, 5.595], [-7.872, -7.873, 5.5], [-7.872, -3.936, 5.5], [-3.935, -7.873, 5.5], [-3.935, -3.936, 5.5], [-3.935, 0.0, 5.5], [-7.872, 0.0, 5.5], [-7.873, -7.873, 8.342], [-7.873, -3.937, 8.342], [-3.937, -7.873, 8.342], [-3.937, -3.937, 8.342], [-3.937, 0.0, 8.342], [0.0, 0.0, 8.342], [-5.905, -5.905, 8.342], [-5.905, -1.968, 8.342], [-1.968, -5.905, 8.342], [-1.968, -1.968, 8.342], [-5.905, -9.842, 8.342], [-9.842, -9.842, 8.342], [-5.92, -5.926, 11.134], [-5.916, -1.98, 11.147], [-9.861, -5.907, 11.154], [-1.999, -1.955, 11.18], [-5.932, -9.826, 11.169], [-9.85, -9.811, 11.121], [-7.896, -7.86, 11.12], [-7.868, -3.951, 11.246], [-3.938, -7.862, 11.151], [-3.97, -3.947, 11.198], [-7.921, -11.789, 11.192], [-11.79, -11.786, 11.255], [-17.828, -13.932, 14.116], [-12.578, -13.919, 14.093], [-19.144, -16.27, 13.966], [-15.205, -13.916, 14.09], [-13.892, -16.282, 14.082], [-12.57, -18.65, 14.053], [-16.51, -16.273, 13.99], [-15.212, -18.65, 14.04], [-13.891, -21.006, 14.104], [-17.83, -18.67, 14.093], [-16.515, -21.002, 14.073], [-11.278, -11.564, 13.965], [-19.14, -21.0, 14.068], [-13.893, -11.573, 14.084], [-16.505, -11.563, 13.989], [-17.835, -12.346, 16.182], [-12.583, -12.376, 16.216], [-11.273, -14.74, 16.233], [-15.212, -12.379, 16.218], [-13.897, -14.737, 16.227], [-12.581, -17.106, 16.193], [-16.521, -14.74, 16.233], [-15.212, -17.114, 16.193], [-13.897, -19.451, 16.22], [-17.835, -17.067, 16.152], [-16.52, -19.459, 16.233], [-15.21, -21.837, 16.209], [-19.147, -19.459, 16.234], [-17.833, -21.814, 16.201], [-20.457, -21.833, 16.21], [-9.961, -10.823, 18.376], [-12.585, -10.823, 18.376], [-11.273, -13.185, 18.376], [-15.209, -10.823, 18.376], [-13.897, -13.185, 18.376], [-12.585, -15.547, 18.376], [-16.522, -13.185, 18.376], [-15.209, -15.547, 18.376], [-13.897, -17.909, 18.376], [-17.834, -15.547, 18.376], [-16.522, -17.909, 18.376], [-15.209, -20.271, 18.376], [-19.146, -17.909, 18.376], [-17.834, -20.271, 18.376], [-20.458, -20.271, 18.376], [-17.834, -13.972, 20.563], [-12.585, -13.972, 20.563], [-19.146, -16.334, 20.563], [-15.209, -13.972, 20.563], [-13.897, -16.334, 20.563], [-12.585, -18.696, 20.563], [-16.522, -16.334, 20.563], [-15.209, -18.696, 20.563], [-13.897, -21.058, 20.563], [-17.834, -18.696, 20.563], [-16.522, -21.058, 20.563], [-11.273, -11.61, 20.563], [-19.146, -21.058, 20.563], [-13.897, -11.61, 20.563], [-16.522, -11.61, 20.563]]}, "structure_relaxed_by_DFT": {"cell_angstrom": [[-7.873, 0.0, 0.0], [-3.937, -11.81, 0.0], [0.0, 0.0, 26.063]], "elements": ["Na", "Na", "Na", "Na", "Na", "Na", "Cl", "Cl", "Cl", "Cl", "Cl", "Cl", "Na", "Na", "Na", "Na", "Na", "Na", "Cl", "Cl", "Cl", "Cl", "Cl", "Cl", "Na", "Na", "Na", "Na", "Na", "Na", "Cl", "Cl", "Cl", "Cl", "Cl", "Cl", "Rh", "Rh", "Rh", "Rh", "Rh", "Rh", "Rh", "Rh", "Rh", "Rh", "Rh", "Rh", "Rh", "Rh", "Rh", "Rh", "Rh", "Rh", "Rh", "Rh", "Rh", "Rh", "Rh", "Rh", "Rh", "Rh", "Rh", "Rh", "Rh", "Rh", "Rh", "Rh", "Rh", "Rh", "Rh", "Rh", "Rh", "Rh", "Rh", "Rh", "Rh", "Rh", "Rh", "Rh", "Rh", "Rh", "Rh", "Rh", "Rh", "Rh", "Rh", "Rh", "Rh", "Rh", "Rh", "Rh", "Rh", "Rh", "Rh", "Rh"], "positions_angstrom": [[-5.903, -5.904, 5.595], [-5.903, -1.968, 5.595], [-9.84, -5.904, 5.595], [-1.966, -1.968, 5.595], [-5.903, -9.841, 5.595], [-9.84, -9.841, 5.595], [-7.872, -7.873, 5.5], [-7.872, -3.936, 5.5], [-3.935, -7.873, 5.5], [-3.935, -3.936, 5.5], [-3.935, 0.0, 5.5], [-7.872, 0.0, 5.5], [-7.873, -7.873, 8.342], [-7.873, -3.937, 8.342], [-3.937, -7.873, 8.342], [-3.937, -3.937, 8.342], [-3.937, 0.0, 8.342], [0.0, 0.0, 8.342], [-5.905, -5.905, 8.342], [-5.905, -1.968, 8.342], [-1.968, -5.905, 8.342], [-1.968, -1.968, 8.342], [-5.905, -9.842, 8.342], [-9.842, -9.842, 8.342], [-5.892, -5.932, 11.116], [-5.88, -1.982, 11.115], [-9.846, -5.921, 11.127], [-1.981, -1.977, 11.156], [-5.914, -9.823, 11.135], [-9.824, -9.809, 11.11], [-7.875, -7.864, 11.097], [-7.832, -3.972, 11.229], [-3.93, -7.87, 11.108], [-3.958, -3.964, 11.136], [-7.905, -11.795, 11.168], [-11.758, -11.79, 11.275], [-17.837, -13.927, 14.093], [-12.587, -13.928, 14.075], [-19.162, -16.273, 13.96], [-15.216, -13.927, 14.069], [-13.904, -16.278, 14.062], [-12.581, -18.662, 14.04], [-16.511, -16.274, 13.996], [-15.219, -18.662, 14.029], [-13.9, -21.002, 14.081], [-17.838, -18.653, 14.082], [-16.52, -20.998, 14.05], [-11.292, -11.569, 13.944], [-19.154, -20.999, 14.043], [-13.904, -11.559, 14.066], [-16.509, -11.567, 13.984], [-17.836, -12.357, 16.173], [-12.585, -12.371, 16.205], [-11.274, -14.742, 16.221], [-15.211, -12.373, 16.211], [-13.898, -14.729, 16.22], [-12.586, -17.099, 16.19], [-16.525, -14.739, 16.221], [-15.212, -17.104, 16.195], [-13.898, -19.451, 16.21], [-17.838, -17.079, 16.169], [-16.523, -19.458, 16.224], [-15.212, -21.838, 16.198], [-19.147, -19.458, 16.227], [-17.836, -21.811, 16.201], [-20.46, -21.831, 16.201], [-9.957, -10.821, 18.352], [-12.581, -10.821, 18.352], [-11.269, -13.183, 18.352], [-15.206, -10.821, 18.352], [-13.894, -13.183, 18.352], [-12.581, -15.545, 18.352], [-16.518, -13.183, 18.352], [-15.206, -15.545, 18.352], [-13.894, -17.907, 18.352], [-17.83, -15.545, 18.352], [-16.518, -17.907, 18.352], [-15.206, -20.269, 18.352], [-19.142, -17.907, 18.352], [-17.83, -20.269, 18.352], [-20.454, -20.269, 18.352], [-17.83, -13.97, 20.54], [-12.581, -13.97, 20.54], [-19.142, -16.332, 20.54], [-15.206, -13.97, 20.54], [-13.894, -16.332, 20.54], [-12.581, -18.694, 20.54], [-16.518, -16.332, 20.54], [-15.206, -18.694, 20.54], [-13.894, -21.056, 20.54], [-17.83, -18.694, 20.54], [-16.518, -21.056, 20.54], [-11.269, -11.608, 20.54], [-19.142, -21.056, 20.54], [-13.894, -11.608, 20.54], [-16.518, -11.608, 20.54]]}, "run_times": ["search of a film's placings with PET-MAD (96 atoms): 52 s on 16 vCPUs (AMD EPYC).", "r²SCAN+rVV10 relaxation of a slab, 5 runs (36 to 96 atoms): 30 to 232 s each on 16 vCPUs (AMD EPYC, Intel Xeon).", "r²SCAN+rVV10 levels of a slab (96 atoms): 80 s on 16 vCPUs (AMD EPYC)."]}